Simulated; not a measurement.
{"formula": "BaSmTcN4", "space_group": "P2_1/m", "property": "relaxed structure and formation energy", "method": {"name": "r²SCAN", "program": "our DFT code", "known_error": "On compounds of trivalent lanthanides with 4f in the core in our tests, it missed measured volumes by 1.5% and five formation enthalpies by 0.1 eV per atom on average. Its competing phases and elements may have used any of our builds. Put on one zero, their energies agreed within 0.13 meV per atom in nine of ten, but about one magnetic run in fifty ended in another state."}, "notes": ["A learned potential took the relaxation's first steps, and DFT finished it. No distortion of lower symmetry was looked for, except any that an order of spins or orbitals brings, so the crystal may be unstable against one.", "The hull is built from a list of measured and predicted phases of these elements, in the same method. Most of those were relaxed by a learned potential and then loosely by DFT, which in a few left the potential's cell as it was.", "The density takes Tc's mass number as 98.", "A label such as N1 counts that element's sites, in the structure's order.", "The formation energy is relative to bcc Ba, rhombohedral Sm, hcp Tc and N₂ molecules.", "Our list of phases has no other structure of this formula, so none was compared.", "Sm is calculated as trivalent, with its 4f electrons held in the core, so their moment and levels are left out. Its PAW file is pslibrary's, regenerated with an added f projector that was set by agreement with VASP.", "Holding 4f in the core leaves false steps in formation energy from one lanthanide to the next. The energy above the hull mostly cancels these steps. A frozen 4f shell overstates the lanthanides' contraction. In our r²SCAN tests against measured cells, insulators' volumes were typically 2% too large with Pr or Nd and 1 to 2% too small with Dy to Tm, against 0.5% too large with Y, La or Lu. Sm's empty 4f level may really lie below the conduction band, and narrow the gap.", "Technetium has no stable isotope, so this crystal is radioactive.", "The gap in r²SCAN is typically 20 to 30% too narrow, by our tests."], "values": {"formation_energy_eV_per_atom": -0.975, "energy_above_hull_meV_per_atom": 0, "band_gap_eV": 1.99, "gap_is_direct": false, "least_direct_gap_eV": 2.06, "density_g_per_cm3": 5.89, "volume_Å3_per_atom": 17.77, "magnetic_order_without_4f_moments": "none", "dimensions_of_bonding": 3, "is_polar": false, "nearest_neighbours_Å": {"Tc–N": 1.77, "Sm–N": 2.4, "Ba–N": 2.76}, "neighbours": {"Ba": "8 N at 2.76 to 3.18 Å", "Sm": "8 N (6 at 2.40 to 2.62 and 2 at 3.21 Å), 4 Tc (1 at 3.11, 1 at 3.12 and 2 at 3.39 Å), 2 Ba at 3.68 and 3.78 Å and 2 Sm at 3.80 Å [1 more N at 3.70 Å]", "Tc": "4 N (1 at 1.77, 1 at 1.80 and 2 at 1.81 Å) and 4 Sm (1 at 3.11, 1 at 3.12 and 2 at 3.39 Å) [TcN₄ tetrahedron, angles 103 to 114°]", "N1": "1 Tc at 1.77 Å, 3 Sm (1 at 2.49 and 2 at 3.21 Å) and 1 Ba at 2.76 Å", "N2": "1 Tc at 1.80 Å, 1 Sm at 2.49 Å and 3 Ba (1 at 2.85 and 2 at 3.10 Å)", "N3": "1 Tc at 1.81 Å, 2 Sm at 2.40 and 2.62 Å and 2 Ba at 2.88 and 3.18 Å"}, "shortest_distances_of_other_pairs_Å": {"Ba–Tc": 3.54}, "lowest_mixture_of_other_formulas": [{"formula": "Ba2Tc2N5", "space_group": "P1", "share_of_atoms": 0.643, "formation_energy_eV_per_atom": -0.618, "structure_is_from": "Alexandria"}, {"formula": "SmN", "space_group": "Fm-3m", "share_of_atoms": 0.286, "formation_energy_eV_per_atom": -1.745, "structure_is_from": "the Materials Project"}, {"formula": "N2", "space_group": "Pa-3", "share_of_atoms": 0.071, "formation_energy_eV_per_atom": -0.016, "structure_is_from": "the Materials Project"}], "energy_above_that_mixture_meV_per_atom": -78}, "structure": {"cell": {"a": 5.978, "b": 5.861, "c": 7.419, "beta": 106.83}, "sites": [["Ba", "2e", 0.2178, 0.25, 0.4284], ["Sm", "2e", 0.2889, 0.25, 0.9515], ["Tc", "2e", 0.746, 0.25, 0.8287], ["N", "2e", 0.9328, 0.25, 0.0619], ["N", "2e", 0.9323, 0.25, 0.6758], ["N", "4f", 0.4516, 0.5085, 0.207]], "relaxed_in": "r²SCAN", "before_relaxation": {"source": "a calculated one from the Alexandria database", "space_group": "P2_1/m", "cell": {"a": 6.027, "b": 5.923, "c": 7.477, "beta": 106.58}, "sites": [["Ba", "2e", 0.2189, 0.25, 0.427], ["Sm", "2e", 0.2909, 0.25, 0.9515], ["Tc", "2e", 0.7492, 0.25, 0.8298], ["N", "2e", 0.937, 0.25, 0.0631], ["N", "2e", 0.9368, 0.25, 0.6762], ["N", "4f", 0.45, 0.5082, 0.2049]]}}, "notes_on_the_results": {"notes": ["Through its 8 N, Ba shares faces with 2 Sm, edges with 4 Ba, 2 Sm and 3 Tc, and corners with 2 Ba, 4 Sm and 2 Tc. Through its 8 N, Sm shares faces with 2 Ba, edges with 2 Ba, 4 Sm and 4 Tc, and corners with 4 Ba and 2 Sm. Through its 4 N, Tc shares edges with 3 Ba and 4 Sm, and corners with 2 Ba.", "No moments survive from a start with parallel spins.", "The band gap is indirect, from the zone-boundary point k = (0.5, 0, 0) to Γ. The least direct gap lies at a point near k = (0.2, 0, 0). Here k is in the reciprocal axes of the conventional cell."]}, "run_times": {"relaxation_and_ground_state": ["The learned potential PET-OMat, first guess at the structure, which DFT may not use (14 atoms): 8 s on 4 vCPUs (AMD EPYC).", "Our DFT code, r²SCAN single point, 2 runs (14 atoms): 18 s (36 k-points, spin-polarised) and 30 s (160 k-points) on 4 vCPUs (Intel Xeon).", "Our DFT code, r²SCAN relaxation (14 atoms, 36 k-points, 6 steps): 34 s on 4 vCPUs (Intel Xeon).", "Our DFT code, r²SCAN single point with band energies (14 atoms, 36 k-points, bands at 99 k-points): 12 s on 16 vCPUs (Intel Xeon).", "Our DFT code, r²SCAN single point with band energies (14 atoms, 36 k-points, bands at 30 k-points): 24 s on 4 vCPUs (Intel Xeon).", "Together these used 11 vCPU-minutes."]}}